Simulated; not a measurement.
{"formula": "Sc2SbS", "space_group": "Pnma", "property": "Bader charges", "method": {"name": "r²SCAN, with Bader's analysis of the density", "program": "our DFT code", "known_error": "In our tests on over 100 crystals, our DFT code's and VASP's mean charges of an element differed by 0.01 e in the median, and by about 0.3 e at most, in perchlorates, where our DFT code's match a calculation with all the electrons."}, "notes": ["Sites are numbered by element in the order of the structure's list, and are given only where an element's atoms differ by 0.05 e or more.", "A Bader charge is not an oxidation state: in a salt it's usually smaller, and in an alloy it also counts how the atoms share the space.", "Our own script averages the atoms' charges, and gives any maximum of the density on a bond between two like atoms of a non-metal or metalloid to those atoms.", "Electrons between the atoms, as in an electride, count as an atom's unless the density has a maximum there.", "The values leave out spin–orbit coupling."], "structure": {"cell": {"a": 6.696, "b": 3.995, "c": 13.206}, "sites": [["Sc", "4c", 0.1611, 0.25, 0.2432], ["Sc", "4c", 0.2381, 0.25, 0.5052], ["Sb", "4c", 0.0932, 0.25, 0.8586], ["S", "4c", 0.4185, 0.25, 0.1033]], "relaxed_in": "r²SCAN", "starting_structure": "a calculated one from the Open Quantum Materials Database"}, "values": {"mean_charges_e": {"Sc": 1.61, "Sb": -1.73, "S": -1.49}, "charges_of_unlike_sites_e": {"Sc1": 1.57, "Sc2": 1.65}, "mean_basin_volumes_Å3": {"Sc": 11.6, "Sb": 38.7, "S": 26.3}}, "ground_state": {"method": "r²SCAN", "program": "our DFT code", "energy_above_hull_meV_per_atom": 0, "magnetic_order": "none"}, "run_times": {"this_property": ["Our DFT code, r²SCAN single point with Bader charges (16 atoms, 252 k-points): 13 s on 16 vCPUs (AMD EPYC)."]}}